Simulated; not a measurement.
{"formula": "ScSe2", "space_group": "P-1", "property": "relaxed structure and formation energy", "method": {"name": "r²SCAN+rVV10", "program": "dft", "known_error": "On layered crystals in our tests, it missed measured formation enthalpies by 0.08 eV per atom and volumes by 1.9% on average. Its competing phases and elements may have used one too. Put on one zero, their energies agreed within 0.13 meV per atom in nine of ten, but about one magnetic run in fifty ended in another state."}, "notes": ["A learned potential took the relaxation's first steps, and DFT finished it. No distortion of lower symmetry was looked for, except any that an order of spins or orbitals brings, so the crystal may be unstable against one.", "The hull is built from a list of measured and predicted phases of these elements, in the same method. Most of those were relaxed by a learned potential and then loosely by DFT, which in a few left the potential's cell as it was.", "In our tests the cohesive energies of 22 transition metals missed by 0.4 eV per atom on average, and a compound carries its elements' errors in proportion.", "A label such as Se1 counts that element's sites, in the structure's order.", "The formation energy is relative to hcp Sc (ferromagnetic in r²SCAN+rVV10, unlike the real metal; the moments lower that metal by about 40 meV per Sc atom) and trigonal Se.", "The gap in r²SCAN+rVV10 is typically 20 to 30% too narrow, by our tests."], "values": {"formation_energy_eV_per_atom": -1.54, "energy_above_hull_meV_per_atom": 107, "cohesive_energy_eV_per_atom": 4.75, "band_gap_eV": 1.15, "gap_is_direct": false, "least_direct_gap_eV": 1.74, "density_g_per_cm3": 4.46, "volume_Å3_per_atom": 25.21, "magnetic_order": "none", "dimensions_of_bonding": 2, "is_polar": false, "nearest_neighbours_Å": {"Se–Se": 2.49, "Sc–Se": 2.6}, "neighbours": {"Sc": "6 Se at 2.60 to 2.82 Å", "Se1": "3 Sc (1 at 2.60, 1 at 2.62 and 1 at 2.67 Å)", "Se2": "1 Se at 2.49 Å and 3 Sc (2 at 2.77 and 1 at 2.82 Å)"}, "shortest_distances_of_other_pairs_Å": {"Sc–Sc": 3.62}, "lowest_mixture_of_other_formulas": [{"formula": "Sc2Se3", "space_group": "Fddd", "share_of_atoms": 0.833, "formation_energy_eV_per_atom": -1.976, "structure_is_from": "the Materials Project"}, {"formula": "Se", "share_of_atoms": 0.167}], "energy_above_that_mixture_meV_per_atom": 107}, "structure": {"cell": {"a": 3.852, "b": 5.966, "c": 7.122, "alpha": 69.81, "beta": 82.59, "gamma": 81.03}, "sites": [["Sc", "2i", 0.1973, 0.4657, 0.2272], ["Se", "2i", 0.2119, 0.7845, 0.8686], ["Se", "2i", 0.4061, 0.3044, 0.614]], "relaxed_in": "r²SCAN+rVV10", "before_relaxation": {"source": "a calculated one from the Alexandria database", "space_group": "P-1", "cell": {"a": 3.881, "b": 6.133, "c": 7.162, "alpha": 69.21, "beta": 82.42, "gamma": 82.57}, "sites": [["Sc", "2i", 0.1959, 0.466, 0.2271], ["Se", "2i", 0.2234, 0.7804, 0.8658], ["Se", "2i", 0.3975, 0.3077, 0.6168]]}}, "notes_on_the_results": {"notes": ["Through its 6 Se, Sc shares edges with 6 Sc.", "The strongest bonds, judged by their lengths, form layers, and the shortest contact between those is Se–Se at 3.16 Å.", "Another structure of this formula, one from Alexandria in space group C2/m, lies 53 meV per atom below the crystal. That structure has a formation energy of −1.593 eV per atom and 24.0 Å³ per atom, and is listed with 6 atoms in its primitive cell. On its own mesh of k-points, that structure's gap is 0.3 eV in r²SCAN+rVV10 (a full calculation, which looks between those k-points, may find it up to 1 eV narrower, or closed).", "No moments survive from a start with parallel spins.", "The band gap is indirect, from the zone-boundary point k = (0, 0, 0.5) to the zone-boundary point k = (0.5, 0.5, 0). The least direct gap lies at a point near k = (0.34, −0.24, 0.27). Here k is in the reciprocal axes of the conventional cell."]}, "run_times": {"relaxation_and_ground_state": ["The learned potential PET-MAD, first guess at the structure, which DFT may not use (6 atoms): 13 s on 4 vCPUs (AMD EPYC).", "r²SCAN+rVV10 single point (6 atoms, 72 k-points, spin-polarised): 11 s on 4 vCPUs (AMD EPYC).", "r²SCAN+rVV10 relaxation, 2 runs (6 atoms): 11 s (72 k-points, 10 steps) and 25 s (300 k-points, 6 steps) on 16 vCPUs (AMD EPYC).", "r²SCAN+rVV10 single point with band energies (6 atoms, 72 k-points, bands at 240 k-points): 6 s on 16 vCPUs (AMD EPYC).", "r²SCAN+rVV10 single point with band energies, 3 runs (6 atoms, 72 k-points): from 7 s (bands at 15 k-points) to 11 s (bands at 75 k-points) on 4 vCPUs (AMD EPYC), summing to 25 s.", "Together these used 14 vCPU-minutes."]}}